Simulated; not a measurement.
{"formula": "Sc2Zn4Al3", "space_group": "Cmce", "property": "plasma frequency and Fermi velocity", "method": {"name": "r²SCAN", "program": "The DFT code and BoltzTraP2 26.3.1", "known_error": "In our tests on 28 metals, its plasma frequencies missed the measured ones by 13% in the median and were mostly too high, most of all in the magnets Fe and FeSn, at 1.7 and 2.6 times the measured."}, "notes": ["BoltzTraP2 interpolated the bands from 2169 irreducible k-points. The sums over the Fermi surface are at 300 K, without spin–orbit coupling. The plasma frequency is Drude's, unscreened. All electrons are taken to have one mean free path λ, which isn't calculated. Correlations that make electrons heavier are left out."], "structure": {"cell": {"a": 5.51, "b": 15.069, "c": 7.295}, "sites": [["Sc", "8f", 0, 0.0984, 0.3927], ["Zn", "8e", 0.25, 0.4306, 0.25], ["Zn", "8f", 0, 0.1677, 0.0134], ["Al", "4a", 0, 0, 0], ["Al", "8e", 0.25, 0.2598, 0.25]], "relaxed_in": "r²SCAN", "starting_structure": "a calculated one from the Alexandria database"}, "values": {"plasma_frequency_eV": 3.9, "rms_fermi_velocity_1e5_m_per_s": 4.09, "resistivity_times_mean_free_path_1e-16_ohm_m2": 14.5, "lowest_plasma_frequency_eV": 2.98, "highest_plasma_frequency_eV": 4.66, "resistivity_times_mean_free_path_along_best_axis_1e-16_ohm_m2": 10.4, "resistivity_times_mean_free_path_along_worst_axis_1e-16_ohm_m2": 24.2}, "ground_state": {"method": "r²SCAN", "program": "dft", "energy_above_hull_meV_per_atom": 81, "magnetic_order": "none"}, "notes_on_the_results": {"notes": ["The plasma frequency is 4.66 eV along a, 3.88 along c and 2.98 along b, with a root mean square of 3.90. On their own k-mesh, these sums have 0.59 states per eV and atom at the Fermi level.", "The resistivity times λ is 10.4 × 10⁻¹⁶ Ω m² along a, 14.3 along c and 24.2 along b, with a harmonic mean of 14.5."]}, "run_times": {"this_property": ["r²SCAN single point with band energies, 10 runs (18 atoms, 160 k-points): from 18 s (bands at 136 k-points) to 61 s (bands at 1,084 k-points) on 16 vCPUs, summing to 5.2 min.", "BoltzTraP2, band interpolation and Boltzmann transport, 5 runs (18 atoms, 8 bands): from 3 s (60 irreducible k-points) to 37 s (2,169 irreducible k-points) on 4 vCPUs, summing to 55 s.", "Together these used 87 vCPU-minutes."]}}